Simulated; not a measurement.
{"fragment": "SiH3CH3", "formula": "SiCH6", "covered_by": "Cl*, 10 in the cell, or 8.5 a nm²", "face": "CoSi(100)", "about": "Part of a network of reactions for the thermal atomic layer deposition of CoSi on itself. The slab was cut from the crystal at rev-vdW-DF2's lattice (a = 4.419 Å), and is 7.5 Å thick, with its lowest 50% of atoms held and Co and Si outermost. In rev-vdW-DF2 it had the lowest surface energy, by only 1 to 3%, of 29 endings of 6 low-index faces that aren't polar, each in its smallest cell, at chemical potentials midway between those of the film's equilibria with its two neighbouring solids. In rev-vdW-DF2's tests of this slab with Cl, CO and an adatom, a finer k-mesh than the energies' moved an energy of adsorption by up to 0.008 eV (0.5%), a wider cell (where the site was the same) by 0.005 eV (0.3%), and more held layers by 0.01 eV (0.7%), where the percentages are of those energies' mean size. The clean slab has no moment in rev-vdW-DF2, but r²SCAN+rVV10 has a magnetic state that is 20 meV an atom lower, which isn't used.", "method": "Plane-wave PAW DFT in our DFT code. rev-vdW-DF2 made the structures and vibrations, from starts that learned potentials proposed, and r²SCAN+rVV10, optB88-vdW and RPBE are single points on those structures. optB88-vdW is close kin to rev-vdW-DF2, so their agreement shows little. RPBE has no dispersion, so it binds large fragments too weakly, to the slab and to each other. A star marks what is adsorbed. Energies are electronic, with no zero-point energy unless they say so. PET-MAD ran with D3 dispersion. The slab is Co48Si48, with its lowest 48 atoms held, in a cell of 1.17 nm² by 27.5 Å, with a dipole correction. Its k-mesh is 2×2 shifted for structures and 3×3 for energies, which are extrapolated from a Gaussian smearing of 0.2 eV. Each energy had a search for lower electronic states. rev-vdW-DF2's also tested for a magnet, and the other methods have spin only where it found one. In a bond or a structure the slab's atoms are marked (s) and the layer's (l), and z is from the slab's highest atom under the layer alone. Atoms count as bonded within 1.22 times the sum of their covalent radii plus 0.1 Å, and hollows of different stacking aren't told apart. Wavenumbers are with the slab held still, so by the reduced mass the stretch of a bond to one of its atoms is too low, by up to about half where that atom is much the lighter. The layer is held still too, so the stretch of a heavy atom's bond to one of its light atoms can be several times too low. The layer's copies are spectators, and whatever the equation names is added to them. Every structure has that same count, which stay whole on the slab but are arranged anew, and its energy is taken against the layer alone, as its own search arranged it, which needn't be the lowest way. What is added can squeeze the spectators into the rest of a small cell, which can cost more than on a wide face at this coverage. Only a metal atom that is added, bare or in a complex, may bond to spectators, and not if one of its ligands is their like. Any other bond to one counts as another species, and so as another step. Whether such a layer would form, or last at a process's temperature, isn't tested here.", "the_layer_alone_in_rev-vdW-DF2": {"copies_by_their_bonds": {"Cl to 1 Co and 1 Si": 8, "Cl to 1 Si": 2}, "it_rebuilds_the_face": "It moves atoms of the slab by up to about 1.1 Å."}, "known_errors": ["Against 9 binding energies of H, O and small molecules on Ru, Rh and Ir, derived from measurements, the mean absolute error was 0.33 eV (29% of the mean size) in rev-vdW-DF2, 0.49 (43%) in r²SCAN+rVV10, 0.33 (29%) in optB88-vdW and 0.29 (25%) in RPBE. In rev-vdW-DF2, all of them were too strong. RPBE's error is mostly that of NH₃ and two alkanes, which it binds too weakly or not at all. In rev-vdW-DF2, 7 differences between them of over 0.2 eV (0.61 on average) were 25% off, and 100% had the right sign. So rev-vdW-DF2 missed our pass mark (0.2 eV and 25%, with differences under 50% off and 85% right in sign). Trends between faces are barely tested. No measured case had a halogen, a precursor or a large ligand, or was on Mo or a compound.", "That check is of clean faces. Among spectators only two values were checked, water's binding among O on Ru and CO's barrier to burning among O on Rh (with 0.44 of a layer, against the measured 0.5), and the mean absolute error was 0.18 eV (20% of the mean size) in rev-vdW-DF2, 0.33 (37%) in r²SCAN+rVV10, 0.18 (21%) in optB88-vdW and 0.27 (30%) in RPBE. These are too few for a pass.", "A lower arrangement may exist. A fragment that is no step's reactant has seldom had such a start.", "Of 161 random states and tops on covered faces, a search twice as long from another seed found one lower by over 0.1 eV for 29 (18%), by 1.12 eV at most, and only a higher one for 25. It found one for 1 of the 2 that had none.", "In 14 random cases with no spin in the narrower cells, VASP's r²SCAN+rVV10 gave the saddles' heights over their two ends within 0.008 eV of this program's on average (1.0% of their mean size), and 0.04 eV at worst."], "search": "The learned potential PET-MAD relaxed 112 starts, and then 144 changes to the lowest. The starts brought the free molecule down onto the layer or into a hole in it, or took its poses from the clean face, so a lower form may lie behind a barrier. Some were set aside, as a spectator rose out of contact with the slab (2 starts); it bonded to a spectator (1 start); one of the slab's atoms left its site (1 start). Another learned potential relaxed the lowest again. DFT relaxed 5 of the proposed structures.", "reaction": "SiH3CH3(g) → SiH3CH3*", "its_energy_eV": {"covered": {"rev-vdW-DF2": -0.27, "r²SCAN+rVV10": -0.28, "optB88-vdW": -0.37, "RPBE": 0.15, "range": "0.52 eV, 194% of their mean size (0.10 eV without RPBE)", "signs": "differ, but only by RPBE's"}, "clean": {"rev-vdW-DF2": -1.22, "r²SCAN+rVV10": -1.47, "optB88-vdW": -1.11, "RPBE": -0.52}}, "rise_from_the_clean_face_eV": {"rev-vdW-DF2": 0.95, "r²SCAN+rVV10": 1.2, "optB88-vdW": 0.74, "RPBE": 0.67, "range": "0.53 eV, 60% of their mean size (0.46 eV without RPBE)", "signs": "agree"}, "in_rev-vdW-DF2": {"bonded": "it lies clear of the slab", "bonded_on_the_clean_face": "Si to 1 Co and 1 Si; H to 1 Si; H to 1 Co", "bonds_to_the_slab_Å": "none, and the nearest contact is 3.97 Å", "own_bonds_Å": {"C1–H2": 1.1, "C1–H3": 1.1, "C1–H4": 1.1, "C1–Si5": 1.88, "Si5–H6": 1.49, "Si5–H7": 1.49, "Si5–H8": 1.5}, "bader_charge_e": 0.01, "bader_charges_e": {"C1": -0.71, "H2": 0.02, "H3": 0.01, "H4": 0.01, "Si5": 2.66, "H6": -0.66, "H7": -0.67, "H8": -0.66}, "work_function_eV": {"the_layer_alone": 5.66, "with_it": 5.69}, "wavenumbers_cm-1": "32 36 45 60 78 86 202 506 512 686 856 861 911 931 931 1245 1408 1409 2146 2153 2158 2947 3023 3029", "to_the_nearest_spectators_Å": ["H2–Cl(l) 3.04", "H6–Cl(l) 3.10", "H2–Cl(l) 3.16"], "structure_Å": "C1 0.00 0.00 3.86; H2 0.20 -0.04 2.78; H3 0.94 -0.20 4.39; H4 -0.71 -0.81 4.11; Si5 -0.70 1.67 4.35; H6 -2.01 1.92 3.68; H7 -0.91 1.75 5.83; H8 0.23 2.77 3.95; Cl(l) -0.29 -2.54 1.12; Cl(l) -3.94 2.63 1.37; Cl(l) 2.99 -0.69 1.44"}, "notes": ["SiH3CH3* is bound differently on the clean face (Si to 1 Co and 1 Si; H to 1 Si; H to 1 Co), so the two faces' values are of unlike states."], "doubts": ["Some of these results are doubtful; see the notes after them."], "notes_on_the_results": {"doubts": ["SiH3CH3*, with the layer, moves an atom of the slab by about 1.15 Å, so it doesn't simply lie on the face as that was cut.", "On PET-MAD 10 of 40 starts of SiH3CH3* on the clean face broke up, so it may split as it lands. Its state is only the lowest that stayed whole."]}, "run_times": ["a search for a fragment's layers with the learned potential PET-MAD (114 atoms): 3,923 s on 16 vCPUs (AMD EPYC).", "anneals by molecular dynamics, and relaxations with a learned potential, and not DFT (106 atoms): 85 s on one shared H100.", "relaxations with a learned potential, and not DFT, 2 runs (106 to 114 atoms): 1 to 2 s each on one shared H100.", "rev-vdW-DF2 relaxation of a slab in our DFT code, 9 runs (106 to 114 atoms): 100 to 306 s each on 16 vCPUs (AMD EPYC, Intel Xeon).", "rev-vdW-DF2 single point on a slab in our DFT code, with a search for lower electronic states, 6 runs (106 to 114 atoms): 36 to 1,283 s each on 16 vCPUs (AMD EPYC).", "a search for a fragment's poses with the learned potential PET-MAD (104 atoms): 585 s on 16 vCPUs (AMD EPYC).", "a search for a fragment's poses among spectators with the learned potential PET-MAD (114 atoms): 1,396 s on 16 vCPUs (AMD EPYC).", "r²SCAN+rVV10 single point on a slab in our DFT code, with a search for lower electronic states, 4 runs (106 to 114 atoms): 188 to 599 s each on 16 vCPUs (AMD EPYC, Intel Xeon).", "optB88-vdW single point on a slab in our DFT code, with a search for lower electronic states, 4 runs (106 to 114 atoms): 56 to 111 s each on 16 vCPUs (AMD EPYC, Intel Xeon).", "RPBE single point on a slab in our DFT code, with a search for lower electronic states, 4 runs (106 to 114 atoms): 47 to 161 s each on 16 vCPUs (AMD EPYC, Intel Xeon).", "rev-vdW-DF2 force constants of an adsorbate by finite differences in our DFT code, 2 runs (114 atoms): 356 to 497 s each on 16 vCPUs (AMD EPYC).", "rev-vdW-DF2 relaxation with a molecule's height held in our DFT code, with the learned potential PET-MAD choosing the steps, 2 runs (114 atoms): 195 to 360 s each on 16 vCPUs (AMD EPYC, Intel Xeon)."]}